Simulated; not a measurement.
{"property": "XPS core-level shifts at a defect", "host": "In₀.₅Ga₀.₅As, with In and Ga in alternate (001) planes (the real alloy is mostly random)", "formula": "InGaAs2", "space_group": "P-4m2", "defect": "Te on a site of As next to a vacancy of As", "symbol": "Te_As–v_As(+2)", "charge": 2, "series": ["Core-level shifts of Te in In₀.₅Ga₀.₅As, with In and Ga in alternate (001) planes (the real alloy is mostly random)", "Core-level shifts of the host's atoms around a guest on a site of As next to a vacancy of As in In₀.₅Ga₀.₅As, with In and Ga in alternate (001) planes (the real alloy is mostly random)"], "method": "Every value is calculated by DFT, and not measured, in the plane-wave PAW program VASP 6.6.1. The cell has 216 sites, on a lattice from r²SCAN in our DFT code, with one mean-value k-point, a cutoff of 410 eV, a finer grid for the density than usual and the PAW files As_GW, Ga_GW, In and Te_GW. The In that gets a hole has In_d instead, whose d shell is in the valence, both with the hole and without, but not in the relaxation or the table of atoms. The start is the lowest state of this charge in an earlier search of many sites, shapes and spins, in r²SCAN and HSE06. Its relaxation is in the meta-GGA r²SCAN, as a closed shell. That state's bonds, charges and core levels are used to choose at most three atoms, within 5.5 Å of the defect. On that structure, r²SCAN, the screened hybrid HSE06 and the GGA PBEsol give each one's binding energy as the difference of two total energies (ΔSCF), without and with a whole core hole. Its electron leaves the cell, the valence electrons relax, and the atoms and the other core electrons are held. The hole has no spin, and there is no spin–orbit coupling. Such an energy holds a constant of the PAW file, so only its shift is given, from a reference in the same supercell. Our own code aligns each cell with the perfect one by its far atoms' core levels, and takes out the potential of a charged defect's images, as Kumagai and Oba's point charges (Phys. Rev. B 89, 195205) in the crystal's calculated static permittivity. Bader charges are from critic2, with the smooth valence density summed in the whole density's basins, so they can differ from all-electron ones. The warm-ups start from neutral atoms' density, which in a charged cell draws a harmless warning from VASP's mixer (BRMIX).", "definitions": "A positive shift is to a higher binding energy. It's that between two peaks of one sample, with one Fermi level, in the limit of few defects. A defect that moves the Fermi level also moves all the peaks together, which isn't counted. A charged defect's own potential is counted, with no screening by free carriers or by a nearby defect of the other sign. The initial-state part is from the Kohn–Sham core level in the ground state, and the screening part is the rest, which is negative where the electrons screen the hole better than at the reference. The final state is the one that an SCF with a closed shell reached, and there are no satellites, widths or intensities. Few atoms lie beside a dilute defect, so a shift doesn't show that its peak could be seen. A small v is a vacancy.", "lab_check": "This method missed its lab check, whose mark was a mean miss of 25%. On 36 shifts of a host's atom with one or two known bonds changed, r²SCAN's mean miss was 0.63 eV, or 56% of the measured shifts' mean size (59% in HSE06 and 52% in PBEsol). Of the 34 that were measured at 0.3 eV or more, it gave 33 the right sign and 1 almost no shift, but it gave the smaller shift of Si–H in silicon the wrong sign. All are lines of O, C, Si, Ge or As, so no metal's line was checked, and none was measured at a lone defect in a bulk crystal. They are of the same bond at a surface, at an interface or in a film, where its strain, screening and charge differ. Our shift was too large in 13 of the 14 where our defect was charged (mostly O–H), and too small in 15 of the 22 where it was neutral. On 6 shifts between two forms of a guest, mostly in heavily doped or implanted samples, r²SCAN's mean miss was 2.55 eV (89%), with every sign right. Most of that miss is from two shifts in SiO₂ between forms of opposite charge, which it made about 2.5 times too large.", "known_error": "In our tests in r²SCAN, a cell about twice as large moved 35 shifts at 16 charged defects by a mean 0.02 eV (1.5% of their mean size) and at most 0.08, and 12 shifts at 6 neutral ones by a mean 0.04 eV (6%) and at most 0.15, at a deep defect in silicon. A cutoff of 600 eV with harder PAW files for the light elements moved 20 shifts by a mean 0.01 eV (0.7%). Like atoms' core levels in the perfect cells differ by up to 0.04 eV, and mostly by under 0.01, so a shift of under 0.1 eV means little. Searching 61 defects again, with three times the random moves, found a lower state at 7 of their 183 stable charges (4%).", "notes": ["With one k-point, atoms that should be alike beside a deep defect in silicon can differ in their places and shifts, and the most shifted of them is the one given. This host's narrow gap probably gives it the same error.", "This PAW file for As freezes the shallow 3d shell that holds the hole, which can put its shifts off, above all beside O or F. "], "lines": [{"line": "Te 3d", "atom": "Te1", "which": "the defect's own Te", "neighbours_in_r²SCAN": "2 Ga at 2.71 to 2.75 Å and 2 In at 2.83 to 2.93 Å", "Bader_charge_in_r²SCAN_e": -0.54, "against": "the line of Te_As(+1) in the same crystal", "shift_eV": {"r²SCAN": 0.01, "HSE06": 0.01, "PBEsol": 0.01}, "agreement_between_methods": "The three methods agree that it's within 0.1 eV of zero. They span 0.00 eV.", "parts_in_r²SCAN_eV": {"initial_state": 0.03, "screening": -0.02}, "alignment_and_images_included_in_r²SCAN_eV": 0.1, "reference_sites_in_r²SCAN": [{"neighbours": "2 Ga at 2.73 Å and 2 In at 2.85 Å", "Bader_charge_e": -0.53}]}, {"line": "In 3d", "atom": "In2", "which": "the In whose bonds the defect changes most, or one of several such, which is on or near a site of its own, 1.9 Å from the nearest part of the defect", "neighbours_in_r²SCAN": "2 As at 2.70 to 2.76 Å, 1 Te at 2.93 Å and 1 In at 3.05 Å", "Bader_charge_in_r²SCAN_e": 0.46, "against": "the line of In in the perfect crystal", "shift_eV": {"r²SCAN": 0.53, "HSE06": 0.59, "PBEsol": 0.47}, "agreement_between_methods": "The three methods agree on the sign. They span 0.12 eV, or 23% of their mean size.", "parts_in_r²SCAN_eV": {"initial_state": 0.63, "screening": -0.1}, "alignment_and_images_included_in_r²SCAN_eV": 0.29, "reference_sites_in_r²SCAN": [{"neighbours": "4 As at 2.63 Å", "Bader_charge_e": 0.71}]}, {"line": "As 3d", "atom": "As16", "which": "of the As at and around the defect, the one with the largest initial-state shift, which is on or near a site of its own, 4.0 Å from the nearest part of the defect", "neighbours_in_r²SCAN": "2 Ga at 2.41 to 2.49 Å and 2 In at 2.64 to 2.67 Å", "Bader_charge_in_r²SCAN_e": -0.68, "against": "the line of As in the perfect crystal", "shift_eV": {"r²SCAN": 0.55, "HSE06": 0.56, "PBEsol": 0.5}, "agreement_between_methods": "The three methods agree on the sign. They span 0.06 eV, or 11% of their mean size.", "parts_in_r²SCAN_eV": {"initial_state": 0.56, "screening": -0.01}, "alignment_and_images_included_in_r²SCAN_eV": 0.27, "reference_sites_in_r²SCAN": [{"neighbours": "2 Ga at 2.48 Å and 2 In at 2.63 Å", "Bader_charge_e": -0.69}]}], "structure_in_r²SCAN": {"shape": "One Te lies on a 4-fold site of As, with 2 Ga at 2.71 to 2.75 Å and 2 In at 2.83 to 2.93 Å. A 4-fold site of As is empty, 4.26 Å from the Te. Of the host's other atoms, these have drawn together: In–In from 4.15 to 3.05 Å.", "largest_force_eV_per_Å": 0.03, "triplet_above_the_closed_shell_at_this_structure_and_k_point_eV": 1.13, "references": {"Te_As(+1)": "One Te lies on a 4-fold site of As, with 2 Ga at 2.73 Å and 2 In at 2.85 Å."}, "primitive_cell_Å": ["4.1530 0.0000 0.0000", "0.0000 4.1530 0.0000", "0.0000 0.0000 5.9224"], "supercell_matrix": [[3, -3, 0], [3, 3, 0], [0, 0, 3]], "nearest_image_Å": 17.6}, "run_times": ["r²SCAN relaxation in VASP, with core levels and a triplet's single point, 2 runs (215 to 216 atoms): 1,507 to 2,411 s each on 16 vCPUs (AMD EPYC, Intel Xeon).", "r²SCAN relaxation of the perfect cell in VASP, with core levels (216 atoms): 1,506 s on 16 vCPUs (AMD EPYC).", "r²SCAN single point in VASP, and its Bader charges in critic2, 3 runs (215 to 216 atoms): 838 to 1,097 s each on 16 vCPUs (AMD EPYC, Intel Xeon).", "r²SCAN single points without a core hole and with each, in VASP, from a semilocal warm-up, 5 runs (215 to 216 atoms): 1,099 to 2,804 s each on 16 vCPUs (AMD EPYC, Intel Xeon).", "HSE06 single point without a core hole, in VASP, from a semilocal warm-up, 5 runs (215 to 216 atoms): 2,011 to 3,449 s each on 16 vCPUs (AMD EPYC, Intel Xeon).", "HSE06 single point with a core hole, in VASP, from a semilocal warm-up, 6 runs (215 to 216 atoms): 1,973 to 3,394 s each on 16 vCPUs (AMD EPYC, Intel Xeon).", "PBEsol single points without a core hole and with each, in VASP, from a semilocal warm-up, 5 runs (215 to 216 atoms): 505 to 1,661 s each on 16 vCPUs (AMD EPYC, Intel Xeon).", "PBEsol single point without a core hole, in VASP, from a semilocal warm-up (216 atoms): 262 s on 16 vCPUs (AMD EPYC)."]}